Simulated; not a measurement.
{"material": "amorphous Fe₅₁Co₃₄Zr₁₅", "nominal_atomic_percent": {"Co": 34.0, "Fe": 51.0, "Zr": 15.0}, "how_its_cells_were_made": "The learned potential PET-OMat-S 1.0 cooled 4 melts of about 100 atoms (starting temperature 1700 to 1800 K) at 13 to 14 K/ps, with its pressure corrected to DFT's, to 45% of their starting temperature, and then to 300 K in a few ps. VASP, in r²SCAN at one k-point, with collinear spin from a ferromagnetic start, then relaxed each glass's atoms and volume at 0 K. So fast a quench leaves more disorder than a real glass has, and the composition may really crystallise or unmix.", "cell": "Number 3 of 4. One cell's values scatter about the glass's.", "atoms_in_the_cell": {"Co": 34, "Fe": 51, "Zr": 15}, "structure": {"method": "A learned potential's quench, relaxed in r²SCAN by VASP.", "cubic_cell_side_angstrom": 10.981, "positions_angstrom": {"Co": [[6.66, 4.13, 6.85], [2.23, 1.11, 6.29], [6.81, 2.56, 10.86], [4.99, 8.67, 10.46], [10.16, 5.16, 9.24], [8.81, 10.64, 5.11], [0.02, 0.86, 5.67], [8.31, 1.42, 9.14], [3.42, 2.83, 4.43], [9.59, 6.77, 5.58], [0.6, 2.92, 1.64], [5.41, 3.24, 2.64], [7.27, 0.23, 7.28], [1.99, 0.54, 1.54], [1.19, 4.28, 3.61], [0.87, 5.96, 5.63], [3.12, 4.15, 10.34], [7.57, 2.39, 2.3], [1.2, 10.07, 10.5], [2.22, 6.89, 3.91], [7.22, 8.33, 10.2], [2.83, 3.19, 1.83], [9.73, 9.38, 0.03], [7.92, 5.57, 10.24], [6.91, 6.12, 5.64], [2.63, 8.17, 10.68], [4.03, 7.82, 8.47], [10.67, 0.49, 1.26], [9.85, 4.46, 2.51], [5.87, 10.13, 5.72], [8.31, 3.73, 8.78], [9.17, 9.88, 2.27], [2.59, 10.08, 3.26], [10.35, 5.57, 0.48]], "Fe": [[3.94, 1.3, 2.68], [0.84, 3.9, 10.28], [4.54, 2.94, 6.6], [5.81, 9.47, 8.25], [1.35, 1.56, 10.46], [7.65, 3.88, 4.18], [1.59, 1.56, 3.69], [0.89, 3.02, 5.62], [7.48, 0.04, 3.16], [5.95, 0.92, 1.53], [4.57, 6.56, 4.71], [1.23, 0.1, 8.16], [9.62, 8.51, 4.04], [3.43, 9.73, 6.96], [6.1, 0.08, 10.03], [3.44, 10.36, 9.42], [10.83, 7.05, 7.58], [5.34, 4.33, 4.84], [4.1, 6.42, 10.37], [2.82, 7.28, 6.39], [6.09, 5.75, 2.96], [4.69, 4.78, 1.09], [9.11, 7.38, 9.36], [6.44, 6.87, 8.46], [10.52, 9.24, 8.64], [7.54, 4.59, 1.46], [5.42, 7.96, 6.43], [4.73, 0.65, 7.53], [8.57, 5.66, 7.42], [4.7, 5.64, 7.08], [3.97, 10.32, 0.93], [2.85, 4.76, 5.72], [1.79, 8.59, 8.44], [6.59, 9.48, 1.22], [3.78, 0.31, 4.96], [3.88, 8.83, 4.74], [6.22, 6.66, 0.54], [8.41, 6.04, 3.74], [9.97, 4.54, 4.91], [8.27, 10.08, 9.25], [0.01, 4.45, 7.27], [3.56, 4.98, 3.25], [8.26, 0.48, 0.62], [9.71, 0.1, 7.41], [10.73, 2.36, 8.52], [10.28, 0.42, 9.89], [0.34, 7.52, 10.28], [5.13, 10.25, 3.16], [10.93, 6.47, 3.36], [0.15, 10.57, 3.67], [6.33, 2.19, 8.26]], "Zr": [[2.53, 2.76, 8.14], [9.73, 1.91, 3.44], [0.82, 8.71, 1.88], [8.87, 2.54, 6.49], [1.83, 5.7, 1.22], [6.85, 8.35, 3.91], [2.06, 5.83, 8.63], [4.18, 1.91, 10.81], [5.61, 4.44, 9.44], [0.81, 9.13, 5.77], [8.75, 7.32, 1.4], [6.2, 1.64, 4.87], [9.44, 2.95, 0.14], [4.17, 7.73, 2.09], [8.29, 8.59, 6.86]]}}, "density": {"method": "The volume that VASP's r²SCAN gave after the learned potential's quench.", "known_error": "Against 31 measured amorphous metals it was 3% high on average, and its root-mean-square error in a change was 9%.", "g_per_cm3": 7.8}}